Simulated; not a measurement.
{"formula": "Ba2MgBi2", "space_group": "Cmc2_1", "property": "refractive index and optical absorption", "method": {"name": "r²SCAN+rVV10 by independent particles, moved to HSE06's gap, without excitons, local fields, phonons or spin–orbit coupling", "program": "dft", "known_error": "In our test on PbTe, whose gap spin–orbit coupling nearly closes, this method falsely made it a solar cell of 28% efficiency."}, "notes": ["If p, d or f levels of Bi form a band edge, spin–orbit coupling mixes them, which can brighten a weak or forbidden transition, though not one that parity forbids, and can shrink the spread between polarisations.", "The onsets share the error of HSE06's gap. In our tests on 56 compounds of Tl, Pb or Bi, HSE06 without spin–orbit coupling missed the measured gap by 0.5 eV on average, and was usually too wide.", "The remaining notes are on the crystal's structure and ground state.", "The ground state's two gaps alone don't show whether spin–orbit coupling has inverted the bands.", "Without spin–orbit coupling, the gap in r²SCAN+rVV10 of a compound of Pb, Bi or Po can be far wider than the real one, as it is in PbTe and Bi₂Te₃.", "With spin–orbit coupling a gap in r²SCAN+rVV10 is usually too narrow, unless the bands are inverted, so it needn't be nearer the real one than the gap without."], "caution": "Some of these results are doubtful; see the notes after them.", "structure": {"cell": {"a": 4.996, "b": 18.659, "c": 8.538}, "sites": [["Ba", "4a", 0, 0.0325, 0], ["Ba", "4a", 0, 0.205, 0.3254], ["Mg", "4a", 0, 0.4076, 0.148], ["Bi", "4a", 0, 0.1686, 0.7278], ["Bi", "4a", 0, 0.4372, 0.7929]], "relaxed_in": "r²SCAN+rVV10", "starting_structure": "a calculated one from the Open Quantum Materials Database"}, "values": {"refractive_index_at_long_wavelengths": 3.22, "electronic_permittivity": 10.4, "refractive_index_at_589_nm": 4.11, "refractive_index_at_589_nm_by_polarisation": {"along a": 3.84, "along b": 4.25, "along c": 4.23}, "birefringence_at_long_wavelengths": 0.037, "birefringence_at_589_nm": 0.411, "abbe_number": null, "onset_of_direct_absorption_at_1_per_μm_eV": 1.11, "onset_above_band_gap_eV": 0.15, "onset_of_direct_absorption_at_10_per_μm_eV": 1.85, "direct_absorption_at_589_nm_per_μm": 21, "efficiency_of_an_ideal_solar_cell_0.5_μm_thick_by_direct_absorption_percent": 26.7}, "ground_state": {"method": "r²SCAN+rVV10", "program": "dft", "energy_above_hull_meV_per_atom": 0, "magnetic_order": "none"}, "notes_on_the_results": {"notes": ["Spin–orbit coupling takes much of HSE06's gap, so this spectrum, which lacks it, may be far from the real one.", "Every transition is moved up by 0.10 eV, which makes the least direct gap 0.95 eV, as in HSE06. That is also its band gap.", "The transition across r²SCAN+rVV10's least direct gap, at Γ, is weak: its Kane energy 2|p|²/m is 0.97 eV, as a mean over polarisations (2.9 along a, 0.00 along b and 0.00 along c). The first transition at that point whose mean Kane energy is 1 eV or more lies 0.11 eV higher.", "Some polarisation reaches 1 per μm at 1.09 eV, and at 1.26 eV all of them do, a spread of 0.16 eV. By axis, it is first reached at 1.26 eV along a, 1.09 eV along b and 1.09 eV along c.", "Up to 8 eV, the mean ε₂, smoothed, has a peak of 15 at 3.3 eV.", "Light of 589 nm lies above the direct gap, so the index there is the real part of a complex one, which we haven't tested and which can change fast with the wavelength. The mean index doesn't rise from 656 nm to 486, where it is 4.08 and 3.64, so it has no Abbe number.", "Sunlight (AM1.5G) offers 50.8 mA/cm² above the band gap of 0.95 eV, of which a film 500 nm thick on a mirror, with no reflection at its front, absorbs 43.9. With only the radiative loss of a perfect absorber with that gap, a film's efficiency would be 26.7%.", "Spin–orbit coupling, which is left out, narrows the least direct gap by 0.49 eV, and may move the onsets by as much. A solar cell's efficiency could be far from this one.", "Spin–orbit coupling may invert these bands, which would make this spectrum's edge false."]}, "run_times": {"this_property": ["HSE06 single point with band energies (10 atoms, 48 k-points, bands at 2 k-points): 40 s on 32 vCPUs (AMD EPYC).", "r²SCAN+rVV10 single point with independent-particle optics, 2 runs (10 atoms, 80 k-points): 67 s (1 k-point for the optics, 39 empty bands) and 17 min (87 empty bands) on 4 vCPUs (AMD EPYC).", "Together these used 92 vCPU-minutes."]}}